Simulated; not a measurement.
{"formula": "K2CeTa5O15", "space_group": "P4/mbm", "property": "effective masses", "method": {"name": "r²SCAN+U without spin–orbit coupling or phonons, as the bare bands' conductivity masses, averaged over each edge's carriers at 300 K", "program": "The DFT code and BoltzTraP2 26.3.1"}, "notes": ["A carrier's mass is the harmonic mean over directions.", "The distance to the next band is the least at one k-point, among the states within 0.1 eV of the edge.", "A density-of-states mass is that of one band with both spins which would hold as many carriers.", "Spin–orbit coupling on its heavy atoms can change the masses markedly.", "The moments are held in their order, which a real crystal may have lost at 300 K. Another order, even of nearly the same energy, can halve or double a heavy mass.", "Values are capped at 50 mₑ. A heavier mass is only rough, and the interpolation's noise can make it far too light.", "These masses can depend strongly on the U, and with the same U two codes differed by a quarter in one of our tests. Real carriers in such a crystal may hop as small polarons, which are left out.", "Coordinates of k are in the reciprocal axes of the conventional cell.", "The remaining notes are on the crystal's structure and ground state.", "In our tests on UO₂, CeO₂ and CeF₃, the gap in r²SCAN+U was about 1 to 3 eV too narrow (against the measured gaps in Chen and Kaltsoyannis, J. Phys. Chem. C 126, 11426, 2022; Lukens et al., Chemical Science, 2023; and Itoh et al., Journal of Luminescence, 2009).", "r²SCAN+U can choose the wrong magnetic order, or give one to a crystal that really has none."], "caution": "Some of these results are doubtful; see the notes after them.", "structure": {"cell": {"a": 12.591, "c": 3.918}, "sites": [["K", "4g", 0.1695, 0.6695, 0], ["Ce", "2a", 0, 0, 0], ["Ta", "2c", 0, 0.5, 0.5], ["Ta", "8j", 0.0766, 0.2139, 0.5], ["O", "2d", 0, 0.5, 0], ["O", "4h", 0.2835, 0.7835, 0.5], ["O", "8i", 0.0776, 0.1937, 0], ["O", "8j", 0.0019, 0.6573, 0.5], ["O", "8j", 0.0611, 0.8672, 0.5]], "relaxed_in": "r²SCAN+U (U = 1 eV on Ce)", "starting_structure": "a calculated one from the Materials Project"}, "values": {"electron_mass_mₑ": 0.94, "electron_masses_by_direction_mₑ": {"in the ab plane": 2.5, "along c": 0.42}, "electron_density_of_states_mass_mₑ": 2.4, "effective_density_of_conduction_states_at_300_K_per_cm3": 9.6e+19, "conduction_bottom_at": "near k = (0.25, 0.25, 0)", "distance_to_the_next_conduction_band_of_its_spin_eV": 0.0, "distance_to_the_conduction_bottom_of_the_other_spin_eV": 0.01, "hole_mass_mₑ": 47, "hole_masses_by_direction_mₑ": {"in the ab plane": "over 50", "along c": 16}, "hole_density_of_states_mass_mₑ": 12, "effective_density_of_valence_states_at_300_K_per_cm3": 9.8e+20, "valence_top_at": "A", "distance_to_the_next_valence_band_of_its_spin_eV": 0.0, "distance_to_the_valence_top_of_the_other_spin_eV": 1.85}, "ground_state": {"method": "r²SCAN+U", "program": "dft", "energy_above_hull_meV_per_atom": 0, "magnetic_order": "ferromagnetic", "kind_of_order_is_decided_in_this_method": false}, "notes_on_the_results": {"notes": ["Holes, whose edge lies at A: 760 mₑ in the ab plane and 16.3 along c, with a harmonic mean of 47.0. Their density-of-states mass, that of one band with both spins which would hold as many carriers as all their valleys do, is 11.5 mₑ. Two bands of one spin meet at the edge, to within 5 meV. The other spin's edge lies about 1.85 eV lower.", "HSE06 puts the valence top at Z, so the holes' masses may differ from these.", "The gap of these bands, 1.26 eV, is well under HSE06's, 2.74, so their edges may be other states than the real ones, or have other shapes.", "The conduction band may be cerium's 4f, which r²SCAN misplaces.", "The remaining notes are on the crystal's structure and ground state.", "The magnetic order is undecided, since the lowest states are too close to rank with confidence."], "on_the_method": {"known_error": "We have no test on magnets or on bands as narrow as its holes', whose masses depend strongly on the functional and the U, and whose real carriers often hop as small polarons."}}, "run_times": {"this_property": ["r²SCAN+U single point with band energies, 7 runs (46 atoms, 96 k-points, spin-polarised): from 92 s (bands at 1 k-point) to 11 min (bands at 320 k-points) on 16 vCPUs (AMD EPYC), summing to 32 min.", "BoltzTraP2, band interpolation and Boltzmann transport (46 atoms, 14 bands, 207 irreducible k-points): 8 s on 4 vCPUs (AMD EPYC).", "Together these used 8.5 vCPU-hours."]}}